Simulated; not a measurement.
{"formula": "YAg2BiSe4", "space_group": "P2/m", "property": "elastic stiffness", "method": {"name": "r²SCAN, from the stresses under strains of about 1% with the atoms relaxed, at 0 K", "program": "dft", "known_error": "In our tests of r²SCAN on semiconductors and insulators without moments, the bulk modulus was typically 6% from the measured one (167 crystals), and the shear modulus 4%, mostly too high (57)."}, "notes": ["The constants are the independent ones, in Voigt's notation, with x along a and y in the plane of a and b.", "The first three moduli are a polycrystal's, as Hill's means of Reuss's and Voigt's bounds, and they give the sound speeds and the Debye temperature. The hydrostatic bulk modulus is a single crystal's, in the limit of zero pressure. The minimum conductivity is Cahill's estimate of what vibrations alone would carry in the same solid fully disordered, at high temperature, and isn't the crystal's.", "An elastically stable crystal can still have unstable vibrations.", "The values leave out spin–orbit coupling.", "The remaining notes are on the crystal's structure and ground state.", "r²SCAN puts Cu's and Ag's filled d levels too high, so such a compound's gap is typically 0.6 to 1.1 eV too narrow, and can close.", "With spin–orbit coupling a gap in r²SCAN is usually too narrow, so it needn't be nearer the real one than the gap without."], "values": {"bulk_modulus_GPa": 61.3, "shear_modulus_GPa": 19.0, "young_modulus_GPa": 51.7, "poisson_ratio": 0.36, "elastically_stable": true, "elastic_constants_GPa": {"C11": 72.1, "C12": 44.6, "C13": 49.6, "C22": 107, "C23": 48.5, "C33": 96.9, "C44": 26.6, "C55": 16.5, "C66": 14.2, "C15": 0.6, "C25": 0.8, "C35": -8.9, "C46": -4.1}, "density_g_per_cm3": 7.02, "hydrostatic_bulk_modulus_GPa": 60.2, "bulk_modulus_bounds_GPa": [60.2, 62.4], "shear_modulus_bounds_GPa": [17.7, 20.3], "universal_anisotropy_index": 0.79, "bulk_over_shear_modulus": 3.22, "young_moduli_along_x_y_z_GPa": [41.0, 73.7, 53.4], "linear_compressibilities_along_x_y_z_per_TPa": [8.62, 3.87, 4.13], "longitudinal_sound_speed_km_per_s": 3.51, "transverse_sound_speed_km_per_s": 1.65, "mean_sound_speed_km_per_s": 1.85, "debye_temperature_K": 190, "minimum_lattice_thermal_conductivity_W_per_m_K": 0.45}, "structure": {"cell": {"a": 6.96, "b": 4.157, "c": 7.239, "beta": 110.48}, "sites": [["Ag", "1a", 0, 0, 0], ["Ag", "1f", 0, 0.5, 0.5], ["Y", "1e", 0.5, 0.5, 0], ["Bi", "1g", 0.5, 0, 0.5], ["Se", "2m", 0.2512, 0, 0.7543], ["Se", "2n", 0.2436, 0.5, 0.2412]], "relaxed_in": "r²SCAN", "starting_structure": "a calculated one from the Alexandria database"}, "ground_state": {"method": "r²SCAN", "program": "dft", "energy_above_hull_meV_per_atom": 25, "magnetic_order": "none"}, "run_times": {"this_property": ["r²SCAN relaxation in a fixed cell for the elastic constants, 9 runs (8 atoms, 250 k-points): from 15 s (3 steps) to 24 s (2 steps) on 16 vCPUs (AMD EPYC), summing to 2.8 min."]}}